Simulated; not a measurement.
{"formula": "FeNi2Pt8", "space_group": "C2/m", "property": "magnetocrystalline anisotropy and orbital moments", "method": {"name": "r²SCAN with spin–orbit coupling, in the projected form, by second variation, summed by tetrahedra", "program": "dft", "known_error": "On 20 ferromagnetic metals in our tests, given their measured structures and orders, it had the measured easy direction for 16 and the anisotropy constant within a factor of two for 10, but another order can reverse its sign. r²SCAN has no unique form for spins that can tilt. On 60 random magnets with small cells, in the DFT code but with smearing, older PAW data and coarser k-meshes, the spin–orbit part in its multicollinear form, which we trust less, differed from the projected form's by a median of 21%, and had the other sign for 6. In the projected form, second variation came within 10% of self-consistent runs for 56 of the 58 of those that had both."}, "notes": ["The anisotropy field is 2K/M, the magnetic hardness is √(K/μ₀M²), and the bound on the energy product is for a coercivity as large as that field.", "With so heavy an element, second variation can be a third off a self-consistent result.", "The anisotropy is for 0 K, and includes the dipolar energy. We haven't tested the orbital moments against measurements.", "An element's sites are numbered as they come in the structure.", "The remaining notes are on the crystal's structure and ground state.", "r²SCAN puts the magnetic metals Cr, Fe and Co too low in energy beside many of their compounds, so one that has been made can seem unstable, most of all where that element is among its competing phases.", "r²SCAN can give a metal moments that are too large, or that the real one lacks, and can choose the wrong order."], "structure": {"cell": {"a": 13.801, "b": 3.894, "c": 6.12, "beta": 106.28}, "sites": [["Fe", "2a", 0, 0, 0], ["Ni", "4i", 0.2757, 0, 0.3656], ["Pt", "4i", 0.0982, 0, 0.4511], ["Pt", "4i", 0.1807, 0, 0.9186], ["Pt", "4i", 0.3606, 0, 0.8091], ["Pt", "4i", 0.4538, 0, 0.2716]], "relaxed_in": "r²SCAN", "starting_structure": "a calculated one from the Alexandria database"}, "values": {"anisotropy_constant_MJ_per_m3": 2.65, "anisotropy_energy_meV_per_magnetic_atom": 0.87, "easy_axis": "[−0.12 0 1]", "hard_axis": "b", "direction_is_clear_of_the_k_point_error": true, "anisotropy_field_T": 11, "magnetic_hardness_parameter": 3.1, "bound_on_the_energy_product_kJ_per_m3": 69, "spin_magnetisation_T": 0.59, "orbital_moments_μB": {"spins along [−0.12 0 1]": {"Fe": 0.071, "Ni": 0.023, "Pt1": 0.095, "Pt2": 0.062, "Pt3": 0.074, "Pt4": 0.062}, "spins along [0.87 0 1]": {"Fe": 0.069, "Ni": 0.033, "Pt1": 0.074, "Pt2": 0.07, "Pt3": 0.079, "Pt4": 0.06}}}, "ground_state": {"method": "r²SCAN", "program": "dft", "energy_above_hull_meV_per_atom": 38, "magnetic_order": "ferromagnetic"}, "notes_on_the_results": {"notes": ["Spin–orbit coupling is added to the collinear state by second variation. In r²SCAN the spin moments within atomic spheres are Fe 3.50, Ni 1.05, Pt1 0.36, Pt2 0.30, Pt3 0.37, Pt4 0.33 μB. The magnetic atoms are taken to be those of Fe and Ni.", "The easiest direction is [−0.12 0 1]. Spins along [0.87 0 1] cost 0.87 meV per magnetic atom more, and along b, the hardest, 0.95. The barrier between the first two is K = 2.65 MJ/m³, to within about 0.13 from the k-points and how they are summed.", "In meV per magnetic atom, the energy along [0.87 0 1] less that along [−0.12 0 1] is made of +0.86 from spin–orbit coupling in second variation with smearing, +0.01 from removing the smearing and +0.00 from the dipolar fields between the atoms (without a sample's shape). Half the change in each element's spin–orbit energy is Fe +0.02, Ni −0.16, Pt +0.95. That splits what two elements cause together equally between them, and would add up to the first part if second order were exact.", "Orbital moments are means over a site's atoms, projected on orthogonalised (Löwdin) atomic orbitals, in second variation, and positive where parallel to the atom's spin.", "The dipolar part is summed over the spin density of the run without spin–orbit coupling. It leaves out each atom's field on itself, taking an atom to be all the points that lie nearest to it.", "In its projected form, r²SCAN sees the spin density only along the direction that is being tested, so a tilt of the spins away from that direction has no exchange field.", "The finest k-mesh has 7,290 points. The directions' energies are summed on it by tetrahedra, which have no smearing but converge more slowly with the k-mesh. The density, the spin and orbital moments and the elements' shares have a Gaussian smearing of 0.1 eV. The PAW data and the cutoff, of 627 eV, are the defaults of the DFT code."]}, "run_times": {"this_property": ["r²SCAN single point (11 atoms, 270 k-points, spin-polarised): 2.3 min on 8 vCPUs (Intel Xeon).", "NumPy and SciPy, dipolar sum over the spin density: 6 s on 8 vCPUs (Intel Xeon).", "r²SCAN single point with force-theorem magnetic anisotropy, continued from the converged state, 2 runs (11 atoms, 270 k-points, spin-polarised): 9.8 min (2,160-point k-mesh for the non-self-consistent bands) and 24 min (7,290-point k-mesh for the non-self-consistent bands) on 8 vCPUs (Intel Xeon).", "Together these used 4.8 vCPU-hours."]}}